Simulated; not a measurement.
{"formula": "CsCeCr2O8", "space_group": "C2/m", "property": "refractive index and optical absorption", "method": {"name": "r²SCAN+U by independent particles, moved to HSE06's gap, without excitons, local fields, phonons or spin–orbit coupling", "program": "dft", "known_error": "We have no test on magnets, and in our tests on 54 other crystals with direct gaps over 1.2 eV, it missed the refractive index measured below the gap by 3% on average."}, "notes": ["Spin–orbit coupling, which is left out, splits a partly filled f shell, and may change the gap and this spectrum markedly.", "The onsets share the error of HSE06's gap. We have no test on such magnets, and in our tests on 44 magnetic insulators of 3d metals HSE06 missed the measured gap by 0.7 eV on average.", "The remaining notes are on the crystal's structure and ground state.", "In our tests on UO₂, CeO₂ and CeF₃, the gap in r²SCAN+U was about 1 to 3 eV too narrow (against the measured gaps in Chen and Kaltsoyannis, J. Phys. Chem. C 126, 11426, 2022; Lukens et al., Chemical Science, 2023; and Itoh et al., Journal of Luminescence, 2009).", "r²SCAN+U can choose the wrong magnetic order, or give one to a crystal that really has none."], "caution": "Some of these results are doubtful; see the notes after them.", "values": {"refractive_index_at_long_wavelengths": 1.82, "electronic_permittivity": 3.32, "refractive_index_at_589_nm": 1.87, "refractive_index_at_589_nm_by_polarisation": {"nearly perpendicular to the bc plane": 1.81, "at 5° from c": 1.89, "along b": 1.9}, "birefringence_at_long_wavelengths": 0.047, "birefringence_at_589_nm": 0.087, "abbe_number": null, "onset_of_direct_absorption_at_1_per_μm_eV": 2.07, "onset_above_band_gap_eV": 0.15, "onset_of_direct_absorption_at_10_per_μm_eV": 4.95, "direct_absorption_at_589_nm_per_μm": 1.1, "efficiency_of_an_ideal_solar_cell_0.5_μm_thick_by_direct_absorption_percent": 5.7}, "structure": {"cell": {"a": 9.247, "b": 5.903, "c": 8.916, "beta": 95.28}, "sites": [["Cs", "2a", 0, 0, 0], ["Ce", "2c", 0, 0, 0.5], ["Cr", "4i", 0.3843, 0, 0.7123], ["O", "4i", 0.253, 0, 0.5745], ["O", "4i", 0.3214, 0, 0.8736], ["O", "8j", 0.0155, 0.2698, 0.3036]], "relaxed_in": "r²SCAN+U (U = 1 eV on Ce and 1 eV on Cr)", "starting_structure": "a calculated one from the Alexandria database"}, "ground_state": {"method": "r²SCAN+U", "program": "dft", "energy_above_hull_meV_per_atom": 50, "magnetic_order": "ferromagnetic", "kind_of_order_is_decided_in_this_method": false}, "notes_on_the_results": {"notes": ["Every transition is moved up by 1.69 eV, which makes the least direct gap 1.93 eV, as in HSE06. That is also its band gap, to within 0.02 eV.", "The transition across r²SCAN+U's least direct gap, at Γ, is forbidden or nearly so: its Kane energy 2|p|²/m is under 0.01 eV. The first transition at that point whose mean Kane energy is 1 eV or more lies 2.98 eV higher.", "Some polarisation reaches 1 per μm at 2.05 eV, and each has done so by 3.44 eV. But they don't all reach it at once until 4.92 eV.", "Up to 9 eV, the mean ε₂, smoothed by 0.1 eV, has peaks of 5.4 at 5.4 eV, 3.7 at 6.9 eV and 5.1 at 8.4 eV.", "Light of 589 nm lies above the direct gap, so the index there is the real part of a complex one, which we haven't tested and which can change fast with the wavelength. The mean index rises by 0.0065 from 656 to 486 nm, for an Abbe number of 133.4, which doesn't count, since the crystal absorbs at or near those wavelengths.", "Sunlight (AM1.5G) offers 16.4 mA/cm² above the band gap of 1.92 eV, of which a film 500 nm thick on a mirror, with no reflection at its front, absorbs 3.9. With only the radiative loss of a perfect absorber with that gap, a film's efficiency would be 5.7%. That is as uncertain as the absorption near the edge.", "The shift exceeds the gap that it corrects, so the strength of the absorption near the edge is uncertain. Where that absorption is strong, the index is uncertain too, even at long wavelengths. In a magnet one shift for all transitions is crude, and those within an ion's own shell, which colour many such crystals, are missing. r²SCAN+U misplaces the f levels of Ce, so the transitions from or to them are unreliable.", "The remaining notes are on the crystal's structure and ground state.", "The magnetic order is undecided, since the lowest states are too close to rank with confidence."]}, "run_times": {"this_property": ["HSE06 single point with band energies (12 atoms, 32 k-points, bands at 4 k-points, spin-polarised): 13 min on 16 vCPUs (Intel Xeon).", "r²SCAN+U single point with independent-particle optics, 2 runs (12 atoms, 224 k-points, spin-polarised): 3.0 min (1 k-point for the optics, 38 empty bands) and 20 min (69 empty bands, k·p interpolation between the k-points) on 16 vCPUs (Intel Xeon).", "Together these used 9.7 vCPU-hours."]}}